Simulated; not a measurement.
{"formula": "Na2BaCuF8", "space_group": "P-1", "property": "relaxed structure and formation energy", "method": {"name": "r²SCAN", "program": "dft", "known_error": "On oxides and halides in our tests, it missed measured formation enthalpies by 0.07 eV per atom and volumes by 1% on average. Its competing phases and elements may have used any of our builds. Put on one zero, their energies agreed within 0.13 meV per atom in nine of ten, but about one magnetic run in fifty ended in another state."}, "notes": ["A learned potential took the relaxation's first steps, and DFT finished it. No distortion of lower symmetry was looked for, except any that an order of spins or orbitals brings, so the crystal may be unstable against one.", "The hull is built from a list of measured and predicted phases of these elements, in the same method. Most of those were relaxed by a learned potential and then loosely by DFT, which in a few left the potential's cell as it was.", "In our tests the cohesive energies of 22 transition metals missed by 0.4 eV per atom on average, and a compound carries its elements' errors in proportion.", "A label such as F1 counts that element's sites, in the structure's order.", "The formation energy is relative to bcc Na, bcc Ba, fcc Cu and F₂ molecules.", "Our list of phases has no other structure of this formula, so none was compared.", "Its gap is called direct or indirect in the zone of the magnetic cell, which is twice as large as the crystal's primitive cell and folds its bands.", "r²SCAN can choose the wrong magnetic order, or give one to a crystal that really has none."], "caution": "Some of these results are doubtful; see the notes after them.", "structure": {"cell": {"a": 4.562, "b": 5.36, "c": 6.716, "alpha": 88.35, "beta": 72.64, "gamma": 83}, "sites": [["Na", "2i", 0.324, 0.5326, 0.3289], ["Ba", "1a", 0, 0, 0], ["Cu", "1f", 0.5, 0, 0.5], ["F", "2i", 0.1731, 0.2535, 0.6151], ["F", "2i", 0.2838, 0.492, 0.0041], ["F", "2i", 0.2617, 0.7471, 0.6303], ["F", "2i", 0.3964, 0.9765, 0.245]], "relaxed_in": "r²SCAN", "before_relaxation": {"source": "a calculated one from the Alexandria database", "space_group": "P-1", "cell": {"a": 4.764, "b": 5.234, "c": 6.918, "alpha": 89.16, "beta": 72.22, "gamma": 85.69}, "sites": [["Na", "2i", 0.3449, 0.5148, 0.3013], ["Ba", "1a", 0, 0, 0], ["Cu", "1f", 0.5, 0, 0.5], ["F", "2i", 0.1876, 0.2457, 0.6108], ["F", "2i", 0.2461, 0.4945, 0.0041], ["F", "2i", 0.2586, 0.7389, 0.6146], ["F", "2i", 0.4062, 0.9879, 0.242]]}}, "values": {"formation_energy_eV_per_atom": -2.645, "energy_above_hull_meV_per_atom": 17, "cohesive_energy_eV_per_atom": 3.9, "band_gap_eV": 1.29, "gap_is_direct": true, "least_direct_gap_eV": 1.29, "density_g_per_cm3": 4.26, "volume_Å3_per_atom": 12.96, "magnetic_order": "antiferromagnetic", "kind_of_order_is_decided_in_this_method": true, "net_moment_μB_per_formula_unit": 0.0, "dimensions_of_bonding": 3, "is_polar": false, "nearest_neighbours_Å": {"Cu–F": 1.87, "F–F": 1.97, "Na–F": 2.26, "Ba–F": 2.73}, "neighbours": {"Na": "9 F (7 at 2.26 to 2.47 and 2 at 2.81 to 3.01 Å) [1 more F at 3.16 Å]", "Ba": "12 F at 2.73 to 3.08 Å [distorted BaF₁₂ icosahedron]", "Cu": "6 F (2 at 1.87, 2 at 1.88 and 2 at 1.92 Å) [CuF₆ octahedron, angles 86 to 94°]", "F1": "1 Cu at 1.88 Å, 3 Na (1 at 2.34, 1 at 2.39 and 1 at 2.81 Å) and 1 Ba at 2.83 Å", "F2": "1 F at 1.97 Å, 2 Na at 2.26 and 2.41 Å and 2 Ba at 2.87 and 3.08 Å", "F3": "1 Cu at 1.87 Å, 2 Na at 2.28 and 2.34 Å and 1 Ba at 2.73 Å", "F4": "1 Cu at 1.92 Å, 2 Na at 2.47 and 3.01 Å and 2 Ba at 2.77 and 2.78 Å"}, "shortest_distances_of_other_pairs_Å": {"Na–Cu": 3.07, "Na–Na": 3.16, "Ba–Cu": 3.45, "Na–Ba": 3.75}, "lowest_mixture_of_other_formulas": [{"formula": "Na3CuF6", "space_group": "P2_1/c", "share_of_atoms": 0.556, "formation_energy_eV_per_atom": -2.532, "structure_is_from": "the Materials Project"}, {"formula": "Ba3Cu2F12", "space_group": "Pnnm", "share_of_atoms": 0.236, "formation_energy_eV_per_atom": -3.083, "structure_is_by_analogy": true}, {"formula": "BaF2", "space_group": "Fm-3m", "share_of_atoms": 0.125, "formation_energy_eV_per_atom": -4.183, "structure_is_from": "the Materials Project"}, {"formula": "F2", "space_group": "C2/c", "share_of_atoms": 0.083, "formation_energy_eV_per_atom": -0.048, "structure_is_from": "the Materials Project"}], "energy_above_that_mixture_meV_per_atom": 17}, "notes_on_the_results": {"notes": ["Through its 9 F, Na shares faces with 1 Na, 3 Ba and 2 Cu, edges with 2 Na and 1 Ba, and corners with 4 Na, 2 Ba and 1 Cu. Through its 12 F, Ba shares faces with 6 Na and 2 Cu, edges with 2 Na and 4 Ba, and corners with 4 Na and 2 Cu. Through its 6 F, Cu shares faces with 4 Na and 2 Ba, and corners with 2 Na and 2 Ba.", "A non-collinear magnetic order, of which none was calculated, is likely to be lower.", "Without a U, the gap in r²SCAN of a compound with moments on an open d shell can be several times too narrow."]}, "run_times": {"relaxation_and_ground_state": ["The learned potential PET-MAD, first guess at the structure, which DFT may not use (12 atoms): 9 s on 4 vCPUs (AMD EPYC).", "r²SCAN single point, 2 runs (12 atoms): 24 s (144 k-points, light settings) and 42 s (72 k-points, spin-polarised) on 4 vCPUs (Intel Xeon).", "r²SCAN single point, 25 runs (spin-polarised): from 8 s (12 atoms, 192 k-points, light settings) to 2.4 min (48 atoms, 72 k-points) on 16 vCPUs, summing to 10 min.", "r²SCAN relaxation, 5 runs (spin-polarised): from 31 s (12 atoms, 280 k-points, 6 steps) to 3.5 min (48 atoms, 72 k-points, 12 steps) on 16 vCPUs (Intel Xeon), summing to 9.9 min.", "r²SCAN single point with band energies, 3 runs (24 atoms, 140 k-points, spin-polarised): from 54 s (bands at 30 k-points) to 82 s (bands at 151 k-points) on 16 vCPUs (Intel Xeon), summing to 3.2 min.", "Together these used 6.3 vCPU-hours."]}}